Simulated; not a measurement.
{"formula": "Cr2Ta2O11", "space_group": "R-3m", "property": "band gap", "method": {"name": "HSE06, without phonons or spin–orbit coupling, but for the values that name the coupling", "program": "dft", "known_error": "We have no test on chromates, and in our tests on 35 oxides of other early transition metals with wide gaps, HSE06 lay 1.0 eV above the measured edge of absorption on average."}, "notes": ["The chromate ion also absorbs light below this gap, by an excitation within the ion, so the gap is no edge of absorption.", "The change that spin–orbit coupling makes to the gap is from HSE06 made self-consistent with it.", "Coordinates of k are in the reciprocal axes of the conventional cell."], "values": {"band_gap_eV": 3.18, "gap_type": "direct", "valence_top_at": "zone-boundary point k = (0, 0, 1.5)", "conduction_bottom_at": "zone-boundary point k = (0, 0, 1.5)", "least_direct_gap_eV": 3.18, "band_gap_with_spin_orbit_eV": 3.11, "least_direct_gap_with_spin_orbit_eV": 3.11}, "structure": {"cell": {"a": 5.527, "c": 23.794}, "sites": [["Cr", "6c", 0, 0, 0.3815], ["Ta", "6c", 0, 0, 0.1236], ["O", "6c", 0, 0, 0.3157], ["O", "9d", 0.5, 0, 0.5], ["O", "18h", 0.1645, 0.8355, 0.5957]], "relaxed_in": "r²SCAN+rVV10", "starting_structure": "a calculated one from the Open Quantum Materials Database"}, "ground_state": {"method": "r²SCAN+rVV10", "program": "dft", "energy_above_hull_meV_per_atom": 0, "band_gap_eV": 2.21, "band_gap_with_spin_orbit_eV": 2.14, "magnetic_order": "none"}, "run_times": {"this_property": ["HSE06 single point with band energies, 2 runs (15 atoms): 9 s (25 k-points, bands at 1 k-point) and 19 s (49 k-points, bands at 3 k-points) on 16 vCPUs (AMD EPYC).", "HSE06+SOC single point with band energies (15 atoms, 25 k-points, bands at 1 k-point): 68 s on 16 vCPUs (AMD EPYC).", "Together these used 26 vCPU-minutes."]}}